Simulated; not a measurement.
{"formula": "Cu3GaAl2Se6", "space_group": "C2", "property": "point defect", "of": {"defect": "Si on Ga's site"}, "method": {"name": "r²SCAN supercell at one k-point, searched from several starting structures in PBEsol, corrected for its size, and set against HSE06's band edges", "program": "VASP 6.6.1, with our DFT code for the band edges and the permittivity, and pydefect 0.10.1 for the correction", "known_error": "Twenty donors' levels were 0.15 eV from measured ones on average, but the seven deeper than 0.1 eV were 0.4 off and the worst 1.4; formation energies were 0.5 eV off for Schottky and Frenkel pairs, nearly all in halides, and a like calculation of neutral oxygen vacancies was 0.8 eV off."}, "notes": ["Charges from +1 to −1 were calculated, in a supercell of 72 atoms whose images lie 11.1 Å apart. There, at one mean-value k-point, away from Γ, VASP relaxed nine defect structures with PBEsol, and then, with r²SCAN, the best at each charge that the defect held. A relaxation stops, often at its first step in the second functional, once it is predicted to gain under 4 meV more in the first or 8 meV in the second, and that gain is counted. One that runs out of steps may have up to 50 meV left. The size correction (after Kumagai and Oba) uses a static permittivity of 9.6 to 10.1 by axis.", "Only the nearest neighbours are listed, so longer bonds may be left out.", "The remaining notes are on the crystal's structure and ground state.", "r²SCAN puts Cu's and Ag's filled d levels too high, so such a compound's gap is typically 0.6 to 1.1 eV too narrow, and can close."], "caution": "Some of these results are doubtful; see the notes after them.", "values": {"host_band_gap_eV": 1.91, "stable_charges": [1, -1], "further_charges_may_be_stable": true, "transition_levels": [{"charges": "+1/-1", "above_valence_band_eV": 1.69, "below_conduction_band_eV": 0.23}], "formation_energy_with_fermi_level_at_valence_band_top_eV": {"+1": -0.22, "0": 1.53, "-1": 3.16}, "formation_energy_with_fermi_level_in_mid_gap_eV": 0.74, "growth_for_these_energies": {"favours_the_defect": "most", "chemical_potentials_from_elements_at_0_K_eV": {"Si": -0.3, "Ga": -1.02}, "in_equilibrium_with": ["solid CuAlSe₂ from the Materials Project", "solid Cu₄Si from our own calculations", "solid SiSe₂ from the Materials Project", "solid Cu₃SiSe₄ from OQMD"]}, "capture_of_a_carrier": {"charge_before": -1, "captures": "hole", "zero_phonon_line_eV": 1.62, "relaxation_energy_eV": 0.62, "mean_phonon_energy_meV": null, "huang_rhys_factor": null, "classical_barrier_to_nonradiative_capture_eV": null, "emission_peak_if_radiative_eV": 1.01, "emission_width_at_300_K_eV": 0.42}}, "structure": {"cell": {"a": 7.919, "b": 11.061, "c": 12.521, "beta": 108.43}, "sites": [["Cu", "2a", 0, 0, 0], ["Cu", "2b", 0, 0.2517, 0.5], ["Cu", "4c", 0.1665, 0.5008, 0.3336], ["Cu", "4c", 0.1666, 0.75, 0.8328], ["Ga", "4c", 0.1668, 0.2505, 0.8337], ["Al", "2a", 0, 0.5005, 0], ["Al", "2b", 0, 0.7507, 0.5], ["Al", "4c", 0.1669, 1.0006, 0.3334], ["Se", "4c", 0.0822, 0.6245, 0.1665], ["Se", "4c", 0.0814, 0.8758, 0.6656], ["Se", "4c", 0.0834, 0.3765, 0.6662], ["Se", "4c", 0.0845, 0.1244, 0.1669], ["Se", "4c", 0.25, 0.3762, 0.0013], ["Se", "4c", 0.2495, 0.626, 0.5011]], "relaxed_in": "r²SCAN", "starting_structure": "a guess, made by putting other elements into another crystal's structure, and relaxing or resizing it with learned potentials"}, "ground_state": {"method": "r²SCAN", "program": "our DFT code", "energy_above_hull_meV_per_atom": 1, "magnetic_order": "none"}, "notes_on_the_results": {"notes": ["Aligned by the mean electrostatic potential, HSE06's valence-band top lies 0.66 eV below r²SCAN's, and its conduction-band bottom 0.14 eV above r²SCAN's, whose gap is 1.12 eV with the supercell's settings. Unless it is said below, a deep level stays put while those edges move, so its depth changes by that edge's shift.", "The level (+1/−1) takes more than one electron at once, but there the charge 0 lies 0.06 eV higher, so near that a negative U isn't shown.", "At a charge of +1, it has 4 Se at 2.33 Å, where Ga had 4 Se at 2.43 Å. At a charge of −1, it has 3 Se at 2.45 to 2.50 Å, 2 Cu at 2.61 to 2.72 Å and 1 Al at 2.86 Å, where Ga had 4 Se at 2.43 Å (of which 1 Se is now 3.88 Å away), and lies 1.6 Å off the site.", "At a charge of −1 the defect can capture a hole from the valence-band top, which frees 1.62 eV. The atoms then rearrange, by 9.3 amu^½ Å in mass-weighted distance, and give 0.62 eV to phonons, so the emission peaks at 1.01 eV. Of that relaxation, 0.04 eV is the correction for the cell's size, mostly for the ions' polarisation beyond it. The motion and its forces are only those within the cell. An atom moves by 1.5 Å or more, so that distance is too long if a like site lies nearer. By the forces that set off that motion, the phonons' mean energy is 13 meV, and so the Huang–Rhys factor is 48. That makes the band 0.21 eV wide at half its height in the cold, and 0.42 eV at 300 K. The two states' parabolas cross 0.41 eV up, which is the classical barrier to capture without light. Any error in HSE06's gap passes into these energies. This capture is at the level (0/−1), 1.62 eV above the valence-band top and 0.29 eV below the conduction-band bottom. That isn't among the levels above, since the state at a charge of 0 misses being stable by 0.06 eV where it comes nearest. In that state, with one unpaired electron and 76% of the atoms' spin on one Si and four Se, it has 4 Se at 2.45 Å, where Ga had 4 Se at 2.43 Å. One pair of parabolas doesn't describe so long a move, so the phonons' energy, the Huang–Rhys factor and the barrier can't be trusted. In our tests in GaN, this method's emission peaks were 0.15 to 0.9 eV too low.", "These further numbers aren't settled. At a charge of 0 the search for a trapped electron found one that is bound by 0.28 eV, but only 21% of it lies on its leading atom. The distortion that traps the electron costs 0.41 eV, so that its light would peak at 1.22 eV.", "With the Fermi level less than 0.22 eV above the valence-band top its energy is below zero, so it would form until it had pushed the Fermi level back."]}, "run_times": {"this_property": ["Our DFT code, r²SCAN single point (24 atoms, 24 k-points): 23 s on 4 vCPUs (AMD EPYC).", "Our DFT code, HSE06 single point with band energies (24 atoms, 45 k-points, bands at 1 k-point): 8.0 min on 32 vCPUs (AMD EPYC).", "Our DFT code, r²SCAN single point with band energies (24 atoms, 45 k-points, bands at 4 k-points): 18 s on 16 vCPUs (AMD EPYC).", "Our DFT code, r²SCAN DFPT Γ-point phonons, permittivity and Born charges with their ground state (24 atoms, 45 k-points, 192-point k-mesh for the density and further k-points of its own for the field's response): 12 min on 16 vCPUs (AMD EPYC).", "pydefect, finite-size charge corrections, 14 runs: 2 to 5 s each on 4 vCPUs, summing to 46 s.", "Its runs, timed or not, include those on the perfect crystal, and any on an element, but not those behind its hull of competing phases."]}}